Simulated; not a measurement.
{"formula": "InN", "space_group": "F-43m", "property": "point defect", "of": {"defect": "Nd on In's site"}, "method": {"name": "r²SCAN supercell at one k-point, searched from several starting structures in PBEsol, relaxed in VASP, given its energies by single points in our DFT code, corrected for its size, and set against HSE06's band edges, with the 4f electrons of Nd held in the core, as many as Nd³⁺ has", "program": "VASP 6.6.1 for the supercells' structures, with our DFT code for their energies, our DFT code for the band edges and the permittivity, and pydefect 0.10.1 for the correction", "known_error": "This sort of defect wasn't checked systematically, but donors' levels deeper than 0.1 eV were 0.4 eV from measured ones on average, and anion vacancies' 0.6 eV; any level at which the 4f shell of Nd gains or loses an electron is missing, and so is any charge that needs one; formation energies were 0.5 eV off for Schottky and Frenkel pairs, nearly all in halides, and a like calculation of neutral oxygen vacancies was 0.8 eV off; those tests had no host whose gap r²SCAN closes. All those tests but the oxygen vacancies' had VASP's energies for the supercells, and not our DFT code's. The cells weren't relaxed again in our DFT code, which would usually change the energies only slightly."}, "notes": ["Charges from +2 to −2 were calculated, in a supercell of 54 atoms whose images lie 10.6 Å apart. There, at one mean-value k-point, away from Γ, VASP relaxed 16 defect structures with PBEsol, and then, with r²SCAN, the best at each charge that the defect held. A relaxation stops, often at its first step in the second functional, once it is predicted to gain under 4 meV more in the first or 8 meV in the second, and that gain is counted. One that runs out of steps may have up to 50 meV left. The size correction (after Kumagai and Oba) uses a static permittivity of 12.7, from our DFT code's perturbation theory with r²SCAN. That functional gives this crystal next to no gap, so the permittivity is a rough one, from a coarse k-mesh that avoids the points of high symmetry, and with the response to a field in HSE06.", "The 4f electrons of Nd are held in the core, so any band edge, level or trapping that they would bring is left out.", "An electron that might trap itself beside it wasn't sought. Only the nearest neighbours are listed, so longer bonds may be left out."], "caution": "Some of these results are doubtful; see the notes after them.", "structure": {"cell": {"a": 4.999}, "sites": [["In", "4a", 0, 0, 0], ["N", "4c", 0.25, 0.25, 0.25]], "relaxed_in": "r²SCAN", "starting_structure": "a calculated one from the Open Quantum Materials Database"}, "values": {"host_band_gap_eV": 0.47, "stable_charges": [0], "transition_levels": [], "formation_energy_with_fermi_level_at_valence_band_top_eV": {"0": 0.86}, "formation_energy_with_fermi_level_in_mid_gap_eV": 0.86, "growth_for_these_energies": {"chemical_potentials_from_elements_at_0_K_eV": {"Nd": -3.01, "In": 0.0}, "in_equilibrium_with": ["elemental In", "solid NdN from the Materials Project"]}}, "ground_state": {"method": "r²SCAN", "program": "our DFT code", "energy_above_hull_meV_per_atom": 13, "magnetic_order": "none"}, "notes_on_the_results": {"notes": ["Aligned by the mean electrostatic potential, HSE06's valence-band top lies 0.46 eV below r²SCAN's, and its conduction-band bottom level with r²SCAN's, whose gap is 0.00 eV with the supercell's settings. Since its bands meet or nearly do, r²SCAN's edges needn't be the same states as HSE06's, so whatever rests on them is rough. Unless it is said below, a deep level stays put while those edges move, so its depth changes by that edge's shift.", "The formation energies and levels are from single points in our DFT code with r²SCAN, at the same k-point, on the structures that VASP relaxed: the perfect cell's and the defect's at charges of +2, +1 and 0. The elements' energies are our DFT code's too, as the chemical potentials are. The structures, the spins and the orbitals that decide which states count are VASP's. So are r²SCAN's own gap and band edges above. Our DFT code holds the 4f electrons of Nd in the core too, with an f projector that was set by agreement with VASP.", "The defect is neutral at every Fermi level, with no level in the gap.", "At a charge of 0, it has 4 N at 2.33 Å, where In had 4 N at 2.16 Å.", "By these energies the crystal can't form from N₂ at 1000 K and 1 bar (−1.03 eV for N), so the growth that needs the least of that gas is taken, whether or not it is the best.", "With the Fermi level at the valence-band top, the formation energy is 2.99 eV at a charge of +2. By these runs that charge is never stable, and in a larger cell the defect may not keep it.", "The remaining notes are on the crystal's structure and ground state.", "The crystal lies 13 meV per atom above another structure of this formula, a measured one (COD 1010169) in space group P6_3mc.", "The ground state's bands, in r²SCAN, touch or overlap only slightly, and that functional can close a real gap."]}, "run_times": {"this_property": ["Our DFT code, r²SCAN single point, 3 runs: from 3 s (2 atoms, 7×7×7 k-mesh) to 11 s (54 atoms, 1 k-point) on 4 vCPUs, summing to 20 s.", "Our DFT code, r²SCAN single point, 3 runs (54 atoms, 1 k-point): from 52 s to 72 s (spin-polarised, charged cell) on 16 vCPUs (Intel Xeon), summing to 2.9 min.", "Our DFT code, HSE06 single point (2 atoms, 8×8×8 k-mesh): 4 s on 16 vCPUs (AMD EPYC).", "Our DFT code, HSE06 single point with band energies (2 atoms, 8×8×8 k-mesh, bands at 2 k-points): 9 s on 16 vCPUs (AMD EPYC).", "Our DFT code, r²SCAN single point with band energies (2 atoms, 8×8×8 k-mesh, bands at 4 k-points): 4 s on 4 vCPUs (AMD EPYC).", "Our DFT code, r²SCAN DFPT permittivity and Born charges with their ground state, stopped by an error (2 atoms, 6×6×6 k-mesh): 2 s on 16 vCPUs (AMD EPYC).", "Our DFT code, HSE06 DFPT permittivity and Born charges with their ground state (2 atoms, 6×6×6 k-mesh): 2.7 min on 16 vCPUs (Intel Xeon).", "Our DFT code, r²SCAN DFPT Γ-point phonons with their ground state (2 atoms, 6×6×6 k-mesh): 13 s on 4 vCPUs (AMD EPYC).", "pydefect, finite-size charge corrections, 18 runs: 2 to 3 s each on 4 vCPUs (AMD EPYC), summing to 37 s.", "Its runs, timed or not, include those on the perfect crystal, and any on an element, but not those behind its hull of competing phases."]}}